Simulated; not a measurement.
{"material": "amorphous Al₂Sn₂O₇ on monolayer WSe₂", "family": "amorphous insulators on monolayer channels", "design": {"channel": "WSe2", "host": "Sn", "guest": "Al", "share": 0.5, "nitrogen": 0}, "what": "one cell of amorphous Al₂Sn₂O₇", "formula": "Al22Sn22O77", "method": "Quenched from the melt with the learned potential PET-MAD, which also gave the vibrations, and relaxed with its cell in r²SCAN (our DFT code). The gap with vibrations is from one snapshot, so its difference from the gap at rest is noisy. A gap is at Γ. It passes over one filled level for every 20 anions, and up to as many empty ones that are spread over fewer than ten atoms. The optical permittivity is from r²SCAN in VASP.", "check_against_measurements": {"summary": "This method failed its check, against 20 barriers for holes by photoemission on MoS₂ and WS₂ of one or more layers. A change of insulator was 1.31 eV off (root mean square), where 0.5 was allowed and predicting no change gives 1.28. The values were 1.0 eV off, and the worst, one each of TiO₂ and ZnO, 2.5 eV. Three changes of channel on silica were 0.95 eV off, against 0.57. Six conduction edges by internal photoemission were from 0.4 eV too low to 1.4 eV too high. These figures are from before hydrogen was tethered to the anions in the melt. The channel's gap, which the barrier for electrons subtracts, is unchecked, as are the density, the permittivity and the bonds.", "properties": {}}, "caveats": ["By our own rule, a cell is partly crystallised if its cations' strongest Bragg peak is over half a perfect crystal's. Glassy ones have 0.15 to 0.4 of it, and some lie between.", "The hybrid's gaps of these glasses can miss those of real films by about 2 eV either way. Silica's is 9.9 eV against a measured 8.9 (Afanas'ev and Stesmans, 2000)."], "quench_ps": 14.4, "partly_crystallised": false, "density_g_cm3": 5.011, "optical_permittivity_zz": 3.473, "gap_ev": {"r2scan": 2.261, "hse06": 3.337, "dielectric_dependent_pbe0": 4.447, "dielectric_dependent_pbe0_with_vibrations": 4.278}, "cations": {"Al": {"anions_around": 4.727, "median_bond_angstrom": 1.83}, "Sn": {"anions_around": 5.545, "median_bond_angstrom": 2.065}}, "largest_force_left_ev_angstrom": 0.043, "structure_from_learned_potential": {"lattice_angstrom": [[11.396, 0.0, 0.0], [0.0, 11.396, 0.0], [0.0, 0.0, 11.396]], "sites_fractional": [["Al", 0.3189, 0.2413, 0.8254], ["Sn", 0.8754, 0.7718, 0.7345], ["O", 0.5819, 0.9114, 0.0171], ["Al", 0.4067, 0.6531, 0.0628], ["O", 0.9562, 0.1652, 0.7687], ["O", 0.7625, 0.7862, 0.8751], ["O", 0.5104, 0.814, 0.4779], ["Sn", 0.6114, 0.3259, 0.7795], ["Sn", 0.2191, 0.5095, 0.4934], ["O", 0.1502, 0.3471, 0.4733], ["Sn", 0.4025, 0.9786, 0.0055], ["O", 0.8789, 0.2667, 0.0797], ["Al", 0.9738, 0.0168, 0.8055], ["O", 0.5806, 0.6109, 0.5578], ["O", 0.8205, 0.5959, 0.7029], ["O", 0.9852, 0.9357, 0.4434], ["Al", 0.4879, 0.4799, 0.5759], ["O", 0.5317, 0.4943, 0.369], ["O", 0.3466, 0.3825, 0.8827], ["Sn", 0.8973, 0.8178, 0.006], ["O", 0.3436, 0.1461, 0.9625], ["O", 0.232, 0.6478, 0.0815], ["O", 0.9356, 0.5902, 0.8881], ["O", 0.3459, 0.8472, 0.6882], ["O", 0.7818, 0.1226, 0.2145], ["Sn", 0.6141, 0.8825, 0.8467], ["O", 0.0564, 0.5926, 0.4575], ["O", 0.1952, 0.7339, 0.8612], ["Al", 0.6921, 0.4426, 0.3389], ["O", 0.771, 0.7807, 0.5799], ["O", 0.5653, 0.3464, 0.9516], ["Al", 0.2469, 0.6466, 0.2366], ["Al", 0.1086, 0.1236, 0.2688], ["O", 0.5683, 0.6465, 0.0159], ["O", 0.3089, 0.0724, 0.5929], ["Al", 0.7925, 0.514, 0.8495], ["O", 0.3574, 0.6339, 0.4923], ["O", 0.0045, 0.3744, 0.7101], ["Sn", 0.6614, 0.018, 0.1358], ["Sn", 0.6829, 0.2226, 0.5252], ["O", 0.4112, 0.496, 0.1131], ["O", 0.8604, 0.951, 0.7006], ["O", 0.7473, 0.9109, 0.2793], ["Al", 0.2083, 0.7971, 0.0026], ["O", 0.7618, 0.0521, 0.4852], ["Al", 0.7801, 0.7634, 0.2693], ["O", 0.8163, 0.5029, 0.2453], ["Sn", 0.2915, 0.2361, 0.5117], ["O", 0.5509, 0.7383, 0.7739], ["O", 0.1636, 0.2209, 0.868], ["O", 0.9663, 0.3988, 0.3595], ["O", 0.8589, 0.2842, 0.5538], ["O", 0.596, 0.3748, 0.6098], ["Sn", 0.8698, 0.0371, 0.343], ["O", 0.818, 0.9672, 0.0478], ["Al", 0.3765, 0.1529, 0.217], ["O", 0.899, 0.709, 0.3512], ["O", 0.0299, 0.7082, 0.6769], ["O", 0.9957, 0.0279, 0.2036], ["Al", 0.9117, 0.5467, 0.3757], ["Al", 0.734, 0.6226, 0.574], ["Al", 0.9025, 0.0972, 0.0913], ["Sn", 0.0429, 0.539, 0.7535], ["O", 0.4087, 0.2833, 0.1389], ["Sn", 0.9759, 0.3697, 0.1862], ["Al", 0.0949, 0.2425, 0.727], ["O", 0.3672, 0.4027, 0.5155], ["O", 0.6822, 0.296, 0.3728], ["O", 0.1647, 0.7583, 0.2929], ["O", 0.9767, 0.8644, 0.8577], ["O", 0.262, 0.5076, 0.3123], ["O", 0.3724, 0.2458, 0.3463], ["O", 0.1677, 0.8415, 0.5364], ["O", 0.6508, 0.6768, 0.2757], ["O", 0.1062, 0.9806, 0.7165], ["O", 0.0415, 0.5136, 0.1312], ["O", 0.3865, 0.6015, 0.9133], ["O", 0.8056, 0.7224, 0.1204], ["O", 0.1522, 0.5131, 0.8911], ["O", 0.7115, 0.1943, 0.7018], ["Sn", 0.4082, 0.4081, 0.2704], ["O", 0.777, 0.5306, 0.4584], ["Sn", 0.4698, 0.0589, 0.6697], ["Sn", 0.7072, 0.3123, 0.0564], ["Sn", 0.6932, 0.5799, 0.12], ["O", 0.2023, 0.5412, 0.6729], ["O", 0.0977, 0.2437, 0.1595], ["Sn", 0.4981, 0.6783, 0.3711], ["Sn", 0.4496, 0.7283, 0.6229], ["O", 0.0695, 0.1768, 0.5808], ["O", 0.5246, 0.1419, 0.5279], ["O", 0.3997, 0.6884, 0.2295], ["O", 0.2411, 0.0881, 0.177], ["O", 0.3679, 0.8083, 0.0305], ["O", 0.6368, 0.5126, 0.812], ["O", 0.479, 0.0437, 0.1686], ["O", 0.6202, 0.9523, 0.6793], ["O", 0.1991, 0.1003, 0.3983], ["Al", 0.7495, 0.9411, 0.5923], ["Al", 0.0892, 0.5941, 0.0122], ["O", 0.0524, 0.7504, 0.0466], ["O", 0.9828, 0.1744, 0.3626], ["Sn", 0.0544, 0.7697, 0.4188], ["O", 0.2186, 0.9546, 0.9818], ["Al", 0.998, 0.2828, 0.4739], ["O", 0.4678, 0.9831, 0.8364], ["Al", 0.4263, 0.3757, 0.0146], ["Al", 0.2968, 0.5204, 0.8148], ["Sn", 0.1314, 0.0188, 0.539], ["Al", 0.5282, 0.6079, 0.8565], ["O", 0.6671, 0.1497, 0.0173], ["O", 0.7919, 0.3607, 0.8159], ["O", 0.7719, 0.477, 0.0049], ["O", 0.4268, 0.5515, 0.7086], ["O", 0.465, 0.2138, 0.7625], ["Al", 0.861, 0.2701, 0.7108], ["O", 0.0009, 0.0706, 0.9693], ["O", 0.2483, 0.2756, 0.6854], ["Sn", 0.1655, 0.1236, 0.0135], ["Sn", 0.176, 0.8176, 0.7173], ["O", 0.6284, 0.4159, 0.1812]]}, "structure_after_r2scan": {"lattice_angstrom": [[11.323, -0.058, -0.069], [-0.058, 11.376, -0.082], [-0.069, -0.082, 11.417]], "sites_fractional": [["Al", 0.3203, 0.2408, 0.8238], ["Sn", 0.8755, 0.7742, 0.7349], ["O", 0.5826, 0.9107, 0.0167], ["Al", 0.4065, 0.6534, 0.0639], ["O", 0.9571, 0.167, 0.7671], ["O", 0.7631, 0.7849, 0.8752], ["O", 0.5175, 0.8125, 0.4806], ["Sn", 0.6121, 0.3208, 0.7818], ["Sn", 0.2191, 0.5118, 0.4925], ["O", 0.1504, 0.3481, 0.4713], ["Sn", 0.403, 0.979, 0.0042], ["O", 0.8829, 0.2671, 0.0824], ["Al", 0.9738, 0.0197, 0.8065], ["O", 0.5793, 0.6068, 0.562], ["O", 0.8209, 0.5951, 0.7059], ["O", 0.9853, 0.9368, 0.442], ["Al", 0.4892, 0.4767, 0.5858], ["O", 0.532, 0.4974, 0.3641], ["O", 0.3489, 0.3827, 0.8826], ["Sn", 0.8984, 0.8185, 0.0065], ["O", 0.3455, 0.1462, 0.9611], ["O", 0.2312, 0.6469, 0.0785], ["O", 0.9384, 0.5884, 0.8914], ["O", 0.3509, 0.8552, 0.6814], ["O", 0.7824, 0.125, 0.2158], ["Sn", 0.6161, 0.8839, 0.8471], ["O", 0.0551, 0.5939, 0.4579], ["O", 0.2014, 0.7356, 0.8554], ["Al", 0.6896, 0.4407, 0.3394], ["O", 0.7701, 0.7783, 0.5813], ["O", 0.5661, 0.34, 0.953], ["Al", 0.2428, 0.6452, 0.2334], ["Al", 0.1107, 0.1222, 0.2677], ["O", 0.5694, 0.6468, 0.0184], ["O", 0.3039, 0.0755, 0.5946], ["Al", 0.7928, 0.5131, 0.8518], ["O", 0.3532, 0.6408, 0.4908], ["O", 0.004, 0.3761, 0.7062], ["Sn", 0.6629, 0.0184, 0.1352], ["Sn", 0.6794, 0.2185, 0.5253], ["O", 0.4123, 0.4961, 0.1129], ["O", 0.8585, 0.9523, 0.7017], ["O", 0.7467, 0.9125, 0.2768], ["Al", 0.209, 0.7958, 0.9999], ["O", 0.7606, 0.0493, 0.485], ["Al", 0.7793, 0.7651, 0.2688], ["O", 0.813, 0.5049, 0.2479], ["Sn", 0.2909, 0.2382, 0.5116], ["O", 0.549, 0.7382, 0.7767], ["O", 0.1653, 0.2198, 0.8661], ["O", 0.9642, 0.4001, 0.361], ["O", 0.8569, 0.282, 0.5524], ["O", 0.5948, 0.3701, 0.6138], ["Sn", 0.8696, 0.0381, 0.3429], ["O", 0.8186, 0.9669, 0.0475], ["Al", 0.3777, 0.1529, 0.2176], ["O", 0.8958, 0.7102, 0.3548], ["O", 0.0296, 0.7109, 0.6777], ["O", 0.9952, 0.0273, 0.2027], ["Al", 0.9087, 0.5479, 0.377], ["Al", 0.7336, 0.6203, 0.5764], ["Al", 0.9029, 0.0986, 0.0907], ["Sn", 0.0421, 0.542, 0.751], ["O", 0.405, 0.2828, 0.1384], ["Sn", 0.9829, 0.368, 0.1902], ["Al", 0.0955, 0.2451, 0.7262], ["O", 0.3687, 0.4058, 0.5146], ["O", 0.6736, 0.2952, 0.3758], ["O", 0.159, 0.7554, 0.2901], ["O", 0.9772, 0.8673, 0.859], ["O", 0.2597, 0.5074, 0.3105], ["O", 0.372, 0.2475, 0.3465], ["O", 0.1679, 0.8432, 0.5366], ["O", 0.6484, 0.6801, 0.2745], ["O", 0.1054, 0.9833, 0.716], ["O", 0.0434, 0.5127, 0.1321], ["O", 0.3862, 0.6032, 0.9143], ["O", 0.8083, 0.7223, 0.1213], ["O", 0.1518, 0.5133, 0.8883], ["O", 0.7118, 0.1915, 0.7013], ["Sn", 0.4061, 0.4091, 0.2693], ["O", 0.7757, 0.5286, 0.4607], ["Sn", 0.4648, 0.0509, 0.669], ["Sn", 0.7105, 0.3117, 0.0569], ["Sn", 0.6931, 0.5786, 0.1223], ["O", 0.2012, 0.543, 0.671], ["O", 0.1041, 0.2438, 0.1614], ["Sn", 0.4969, 0.6788, 0.3709], ["Sn", 0.4513, 0.7284, 0.6229], ["O", 0.0697, 0.179, 0.5792], ["O", 0.5219, 0.1338, 0.5286], ["O", 0.3965, 0.6898, 0.2302], ["O", 0.2424, 0.0845, 0.1756], ["O", 0.3678, 0.8099, 0.0349], ["O", 0.6358, 0.5106, 0.8157], ["O", 0.4822, 0.0468, 0.1673], ["O", 0.6186, 0.9489, 0.6793], ["O", 0.1992, 0.0993, 0.3976], ["Al", 0.7474, 0.9394, 0.5918], ["Al", 0.084, 0.5913, 0.0095], ["O", 0.0538, 0.7498, 0.0425], ["O", 0.9839, 0.1765, 0.3603], ["Sn", 0.054, 0.77, 0.4188], ["O", 0.2182, 0.9537, 0.9758], ["Al", 0.9969, 0.284, 0.4742], ["O", 0.4685, 0.9823, 0.8377], ["Al", 0.4276, 0.3742, 0.0154], ["Al", 0.2964, 0.5202, 0.815], ["Sn", 0.13, 0.0204, 0.538], ["Al", 0.528, 0.6078, 0.8584], ["O", 0.6764, 0.1469, 0.0141], ["O", 0.7931, 0.3597, 0.8167], ["O", 0.7734, 0.4765, 0.0068], ["O", 0.4251, 0.5515, 0.711], ["O", 0.4646, 0.2087, 0.7616], ["Al", 0.861, 0.2701, 0.7093], ["O", 0.001, 0.0738, 0.969], ["O", 0.2494, 0.2809, 0.6852], ["Sn", 0.1682, 0.1236, 0.0117], ["Sn", 0.1788, 0.8234, 0.7167], ["O", 0.6281, 0.4114, 0.1806]]}, "run_times": ["r²SCAN and HSE06 on the channel in our DFT code, 2 runs (3 to 12 atoms): 24 to 45 s each on 16 vCPUs (AMD EPYC, Intel Xeon).", "melt, quench and vibrations of the glass with PET-MAD, 6 runs (121 atoms): 2,527 to 3,013 s each on 4 vCPUs (AMD EPYC).", "r²SCAN relaxation of the glass in our DFT code, 6 runs (121 atoms): 102 to 208 s each on 16 vCPUs (AMD EPYC, Intel Xeon).", "levels of the glass in our DFT code, once with HSE06 and twice with dielectric-dependent PBE0, 6 runs (121 atoms): 276 to 430 s each on 16 vCPUs (AMD EPYC, Intel Xeon).", "melt and quench of the film with PET-MAD, 16 runs (144 atoms): 839 to 2,381 s each on 4 vCPUs (AMD EPYC, Intel Xeon).", "relaxation of the sheet on the film with PET-MAD and D3, 16 runs (180 atoms): 289 to 838 s each on 4 vCPUs (AMD EPYC, Intel Xeon).", "r²SCAN+rVV10 relaxation of the stack in our DFT code, 16 runs (180 atoms): 81 to 252 s each on 16 vCPUs (AMD EPYC, Intel Xeon)."]}